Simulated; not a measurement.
{"formula": "MgBeSn2P4", "space_group": "I-4", "property": "point defect", "of": {"defect": "Sb on Sn's site", "site": ["Sn", "2b", 0, 0, 0.5]}, "method": {"name": "HSE06 supercell at one k-point, with the atoms held where r²SCAN left them after a search in PBEsol, and corrected for its size", "program": "VASP 6.6.1, with our DFT code for the band gap and the permittivities, and pydefect 0.10.1 for the correction", "known_error": "Twenty donors' levels were 0.13 eV from measured ones on average, but the eight deeper than 0.1 eV were 0.3 off and the worst 1.2."}, "notes": ["Only the nearest neighbours are listed, so longer bonds may be left out.", "The remaining notes are on the crystal's structure and ground state.", "The gap in r²SCAN is typically 20 to 30% too narrow, by our tests."], "values": {"host_band_gap_eV": 1.88, "stable_charges": [1, 0], "transition_levels": [{"charges": "+1/0", "above_valence_band_eV": 1.66, "below_conduction_band_eV": 0.21}]}, "structure": {"cell": {"a": 5.613, "c": 11.34}, "sites": [["Mg", "2a", 0, 0, 0], ["Be", "2c", 0, 0.5, 0.25], ["Sn", "2b", 0, 0, 0.5], ["Sn", "2d", 0, 0.5, 0.75], ["P", "8g", 0.2251, 0.2739, 0.1346]], "relaxed_in": "r²SCAN", "starting_structure": "a calculated one from the Open Quantum Materials Database"}, "ground_state": {"method": "r²SCAN", "program": "our DFT code", "energy_above_hull_meV_per_atom": 30, "magnetic_order": "none"}, "notes_on_the_results": {"notes": ["Charges from +1 to −3 were calculated, in a supercell of 48 atoms whose images lie 10.5 Å apart. There, at one mean-value k-point, away from Γ, VASP relaxed 17 defect structures with PBEsol, and then, with r²SCAN, the best at each charge that the defect held. A relaxation stops, often at its first step in the second functional, once it is predicted to gain under 4 meV more in the first or 8 meV in the second, and that gain is counted. One that runs out of steps may have up to 50 meV left. The size correction (after Kumagai and Oba) uses a static permittivity of 11.4 to 11.7 by axis. Of two sites it is on the one that is lowest at a charge of +1, by 0.18 eV in PBEsol. Its other charges were started only there, and on another site its levels may differ.", "VASP then ran HSE06 on five of the defect's structures and on the perfect cell, with the atoms held. Those are the states that were stable in r²SCAN or might become so, and the hybrid hasn't tested any other charge. The valence-band top is the perfect cell's highest level, moved by r²SCAN's step from its k-point to the true top, and the gap of 1.9 eV is HSE06's by our DFT code. These values leave out spin–orbit coupling, which narrows the ground state's gap by 0.02 eV.", "As the Fermi level rises through the gap, the defect's charge goes from +1 to 0. (+1/0) lies 1.66 eV above the valence-band top and 0.21 eV below the conduction-band bottom. No negative state was found to be stable in the gap (though the crossing (0/−1) lies only 0.25 eV inside the conduction band).", "Counting from the valence-band top, the study from r²SCAN's energies, in the same gap, has (+1/0) at 1.51 eV.", "At a charge of +1, it has 4 P at 2.51 Å, where Sn had 4 P at 2.51 Å. At a charge of 0, with one unpaired electron and 84% of the atoms' spin on four P and one Sb, it has 4 P at 2.59 Å, where Sn had 4 P at 2.51 Å."]}, "run_times": {"this_property": ["Our DFT code, r²SCAN single point (8 atoms, 4×4×4 k-mesh): 4 s on 4 vCPUs (AMD EPYC).", "Our DFT code, HSE06 single point with band energies (8 atoms, 75 k-points, bands at 3 k-points): 85 s on 16 vCPUs (Intel Xeon).", "Our DFT code, r²SCAN single point with band energies (8 atoms, 5×5×5 k-mesh, bands at 4 k-points): 6 s on 4 vCPUs (Intel Xeon 6975P-C).", "Our DFT code, r²SCAN DFPT Γ-point phonons, permittivity and Born charges with their ground state (8 atoms, 75 k-points, further k-points of its own for the field's response): 62 s on 4 vCPUs (Intel Xeon Platinum 8488C).", "pydefect, finite-size charge corrections, 26 runs: 2 to 4 s each on 4 vCPUs, summing to 61 s.", "Its runs, timed or not, include those on the perfect crystal, and the semilocal search for the defect's structures."]}}